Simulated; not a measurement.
{"material": "TiSi on InAlP₂(110)", "family": "semiconductors under one contact", "design": {"semiconductor": "InAlP2", "face": "(110)", "contact": "TiSi"}, "name": "TiSi on InAlP₂(110)", "semiconductor": "InAlP2", "semiconductor_face": "(110)", "contact": "TiSi", "contact_structure": "FeB type", "contact_space_group": "Pnma", "spin": "none, so any magnetic order is left out", "terminating_element": null, "segregated_element": null, "method": "Periodic cells of alternating semiconductor and contact, each with two interfaces and its own orientation of the contact, which takes the strain. The learned potential PET-MAD chose each cell's endings and arrangement. Our DFT code then relaxed all but the semiconductor's middle in r²SCAN (PAW, 480 eV). A barrier joins r²SCAN's Fermi level to the bulk's HSE06 band edges through the electrostatic potential in that middle, with spin–orbit coupling in the valence edge. It and the interface energy are means of the cell's two interfaces. The interface energy is against the bulk semiconductor and the strained contact, whose strain energy is the learned potential's, at the chemical potentials given, which are in the middle of any range that is left free, and against the pure element for any added atoms. That with no reservoir has each cell at the potentials that favour it least, of those that the two crystals allow with the difference between the two mixed elements held as given. A relaxation has settled once its forces are under 0.12 eV/Å and the next step promises under 0.03 eV, or once they are under 0.35 eV/Å and two steps have gained under 0.03 eV.", "check_against_measurements": {"summary": "The calculated electron barriers were compared with 84 published values, for cleanly laid metals and a few silicides on 16 semiconductors, and their difference between two semiconductors under one contact was 0.42 eV off (root mean square), or 0.38 eV without two partly finished cases. Diamond, SiC, GaN and ZnO were then set aside, as their barriers had been 0.6 to 1.2 eV off in separate checks of changing the contact, and on the other eleven it was 0.30 eV off, against 0.58 eV for predicting none, with barriers that were 0.16 eV too low on average, and nearly 0.4 eV on ZnS, ZnTe and CdTe. The difference between two contacts on one III–V crystal was worse than predicting none, and so was that between two nitrides or other such compounds on Si or Ge. On Ge, counting a later comparison, six of the seven contacts that were calculated under 0.35 eV measure 0.49 to 0.60. The ordered alloys, InAs, GaSb, AlSb, AlP, BP, BAs, BeTe, CdSe, the polar faces of CdS, compound contacts on any of these but Si and Ge, hole barriers, interface energies and the effect of changing the face are unchecked.", "properties": {"electron barrier": {"bar": "missed, with an error in a change of 0.42 eV, against a bar of 0.40 and 1.50 for predicting no change, once two partly finished cases are counted", "least_change_taken_as_resolved": "0.45 eV"}}, "failed": {"a barrier's change between two contacts on one III–V crystal": "an error in a change of 0.22 eV, against a bar of 0.40 and 0.17 for predicting no change", "a barrier's change between two nitrides or other such compounds on Si or Ge": "an error in a change of 0.36 eV, against a bar of 0.40 and 0.26 for predicting no change"}}, "notes": ["with one cell, the barrier is that of the arrangement found, and another search could give a different one", "every interface is clean and at 0 K; the search lets the outer 3 to 4 Å of each crystal mix, which for a reactive metal can take up most or all of the contact, as that may be only 11 Å thick", "the search is short and can miss the lowest arrangement, and the barriers have no image lowering or band bending", "the k-mesh is shifted to leave out the zone's centre, so states at a band's very edge aren't sampled; a negative barrier means that the Fermi level lies in the band, and its size is rough", "VASP supplied the band edges' small steps from the k-mesh to the true extrema, and the spin–orbit shift", "the two mixed elements' chemical potentials differ as the energies of formation of InP and AlP do, or as nearly as the contact allows", "InAlP₂ is an ordered crystal, which stands for the alloy with equal parts"], "caution": "Some of these results are doubtful; see the notes after them.", "electron_barrier_eV": 1.02, "hole_barrier_eV": 1.21, "hse06_band_gap_eV": 2.23, "interface_energy_J_per_m2": null, "interface_energy_with_no_reservoir_J_per_m2": null, "values_are": "means over the cells", "cells_without_a_result": 0, "barrier_standard_error_eV": 0.14, "barrier_standard_error_is": "from the 0.14 eV by which such a contact's cells usually scatter", "chemical_potentials_against_the_elements_eV": {"In": -0.36, "Al": -1.1, "P": -0.36, "Ti": -0.8, "Si": -0.8}, "cells": [{"contact_face": "(100)", "contact_strains_percent": [-1.4, -4.2], "area_angstrom2": 68.5, "formula": "Al19In19P44Si32Ti41", "electron_barrier_eV": 1.02, "hole_barrier_eV": 1.21, "interface_energy_J_per_m2": null, "rough_electron_barriers_at_the_semiconductors_upper_and_lower_faces_from_the_field_in_its_middle_eV": [1.16, 0.88], "k_mesh": [4, 4, 1], "largest_force_eV_per_angstrom": 0.076, "relaxation_settled": true, "thickest_mixed_layer_angstrom": 1.4, "contact_atoms": 73, "contact_atoms_over_3.6_angstrom_from_the_semiconductors": 47, "structure_from_the_learned_potential": {"lattice_angstrom": [[4.012, 5.692, 0.0], [-8.024, 5.692, 0.0], [-2.573, 4.448, 42.512]], "species": ["Si", "Si", "Si", "Si", "Si", "Si", "Si", "Si", "Ti", "Ti", "Ti", "Ti", "Ti", "Ti", "Ti", "Ti", "P", "P", "P", "P", "In", "P", "P", "Al", "Al", "Al", "P", "In", "In", "In", "P", "P", "P", "Al", "P", "Al", "P", "Al", "P", "In", "In", "In", "P", "P", "P", "Al", "P", "Al", "P", "Al", "P", "In", "In", "In", "P", "P", "P", "Al", "P", "Al", "P", "Al", "P", "In", "In", "In", "P", "P", "P", "Al", "P", "Al", "P", "Al", "P", "P", "P", "P", "In", "In", "In", "Al", "Al", "Al", "P", "P", "P", "P", "In", "In", "P", "In", "Ti", "Al", "P", "P", "P", "P", "P", "Ti", "Ti", "Ti", "Ti", "Ti", "Ti", "Ti", "Ti", "Si", "Si", "Si", "Si", "Si", "Si", "Si", "Si", "Ti", "Ti", "Ti", "Ti", "Ti", "Ti", "Ti", "Ti", "Si", "Si", "Si", "Si", "Si", "Si", "Si", "Si", "Ti", "Ti", "Ti", "Ti", "Ti", "Ti", "Ti", "Ti", "Si", "Si", "Si", "Si", "Si", "Si", "Si", "Si", "Ti", "Ti", "Ti", "Ti", "Ti", "Ti", "Ti", "Ti"], "cartesian_positions_angstrom": [[1.117, 3.807, -15.523], [-0.846, 0.986, -15.506], [-4.877, 3.81, -15.464], [-2.898, 6.674, -15.459], [-2.638, 4.399, -15.0], [-0.697, 7.204, -14.933], [-4.755, 10.095, -14.897], [-6.664, 7.268, -14.829], [-2.838, 8.763, -14.051], [1.224, 5.864, -14.032], [-4.754, 5.857, -14.018], [-0.753, 3.065, -13.986], [-3.592, 2.968, -13.271], [-7.874, 5.933, -13.127], [-1.763, 5.779, -13.07], [-5.858, 8.772, -12.882], [-1.784, 1.597, -12.294], [0.218, 4.503, -12.189], [-3.831, 4.88, -11.927], [-3.879, 9.663, -11.713], [-1.658, 8.444, -11.528], [-6.083, 7.195, -10.404], [2.076, 6.863, -10.117], [0.07, 5.521, -10.025], [-3.863, 11.336, -9.973], [-4.133, 5.908, -9.906], [-1.93, 6.82, -9.706], [-6.028, 8.449, -8.149], [-2.019, 2.842, -8.108], [-1.981, 8.611, -7.909], [-4.015, 4.44, -8.023], [-4.025, 10.064, -7.987], [0.034, 4.326, -7.99], [-4.012, 5.692, -6.018], [-2.006, 6.986, -6.018], [-8.024, 5.692, -6.018], [-6.018, 6.986, -6.018], [0.0, 5.692, -6.018], [2.006, 6.986, -6.018], [-2.006, 8.538, -4.012], [2.006, 2.846, -4.012], [-2.006, 2.846, -4.012], [-4.012, 4.398, -4.012], [-4.012, 10.09, -4.012], [0.0, 4.398, -4.012], [-4.012, 5.692, -2.006], [-2.006, 6.986, -2.006], [-8.024, 5.692, -2.006], [-6.018, 6.986, -2.006], [0.0, 5.692, -2.006], [2.006, 6.986, -2.006], [-2.006, 8.538, 0.0], [2.006, 2.846, 0.0], [-2.006, 2.846, 0.0], [-4.012, 4.398, 0.0], [-4.012, 10.09, 0.0], [0.0, 4.398, 0.0], [-4.012, 5.692, 2.006], [-2.006, 6.986, 2.006], [-8.024, 5.692, 2.006], [-6.018, 6.986, 2.006], [0.0, 5.692, 2.006], [2.006, 6.986, 2.006], [-2.006, 8.538, 4.012], [2.006, 2.846, 4.012], [-2.006, 2.846, 4.012], [-4.012, 4.398, 4.012], [-4.012, 10.09, 4.012], [0.0, 4.398, 4.012], [-4.012, 5.692, 6.018], [-2.006, 6.986, 6.018], [-8.024, 5.692, 6.018], [-6.018, 6.986, 6.018], [0.0, 5.692, 6.018], [2.006, 6.986, 6.018], [-4.038, 10.025, 7.9], [-3.986, 4.412, 7.983], [-0.015, 4.346, 8.048], [-6.018, 8.466, 8.078], [-1.976, 8.531, 8.105], [-2.05, 2.788, 8.097], [-4.119, 11.392, 9.8], [-3.817, 5.649, 10.009], [-0.01, 5.662, 10.026], [-5.996, 6.736, 10.017], [-1.915, 7.122, 10.262], [1.938, 7.027, 10.268], [-4.282, 9.864, 11.458], [-2.734, 3.759, 11.632], [1.714, 2.657, 11.893], [-0.155, 4.365, 12.09], [-2.376, 8.624, 12.584], [0.469, 6.743, 12.864], [2.855, 5.369, 13.221], [-3.52, 5.811, 13.502], [-3.237, 3.035, 14.215], [-1.416, 6.106, 14.222], [-7.225, 6.133, 14.316], [-5.396, 8.814, 14.35], [0.647, 4.671, 14.883], [-5.268, 4.674, 14.992], [-1.318, 1.694, 15.046], [-3.399, 7.543, 15.157], [-2.387, 4.62, 15.916], [-0.359, 7.456, 15.984], [-4.331, 10.349, 16.029], [-6.363, 7.493, 16.131], [-0.268, 3.176, 16.804], [-2.218, 8.879, 16.86], [1.733, 5.963, 16.853], [-4.267, 6.005, 16.919], [-0.458, 5.41, 17.461], [-2.434, 2.546, 17.462], [-6.439, 5.407, 17.548], [-4.412, 8.281, 17.55], [-4.342, 3.922, 18.404], [-0.364, 1.1, 18.393], [-2.348, 6.793, 18.402], [1.638, 3.934, 18.409], [-5.361, 6.785, 19.375], [-1.359, 3.933, 19.329], [-3.349, 9.633, 19.388], [0.647, 6.774, 19.33], [-3.436, 5.415, 20.26], [0.556, 2.577, 20.268], [-1.43, 8.261, 20.266], [2.568, 5.424, 20.265], [-7.274, 6.006, 20.868], [-3.248, 3.146, 20.856], [-5.27, 8.851, 20.866], [-1.244, 5.993, 20.856], [-5.342, 4.634, 21.766], [-1.337, 1.788, 21.787], [-3.339, 7.478, 21.768], [0.67, 4.633, 21.785], [-6.352, 7.485, 22.722], [-2.334, 4.632, 22.72], [-4.349, 10.328, 22.723], [-0.327, 7.475, 22.724], [-4.256, 5.998, 23.628], [-0.248, 3.153, 23.652], [-2.248, 8.846, 23.626], [1.756, 6.003, 23.648], [-6.456, 5.425, 24.208], [-2.442, 2.581, 24.245], [-4.446, 8.264, 24.217], [-0.439, 5.418, 24.246], [-4.364, 3.944, 25.154], [-0.354, 1.091, 25.161], [-2.357, 6.785, 25.135], [1.657, 3.94, 25.152], [-5.368, 6.769, 26.068], [-1.355, 3.942, 26.14], [-3.347, 9.636, 26.051], [0.653, 6.786, 26.109]]}, "structure_relaxed_in_r2scan": {"lattice_angstrom": [[4.012, 5.692, 0.0], [-8.024, 5.692, 0.0], [-2.571, 4.443, 42.479]], "species": ["Si", "Si", "Si", "Si", "Si", "Si", "Si", "Si", "Ti", "Ti", "Ti", "Ti", "Ti", "Ti", "Ti", "Ti", "P", "P", "P", "P", "In", "P", "P", "Al", "Al", "Al", "P", "In", "In", "In", "P", "P", "P", "Al", "P", "Al", "P", "Al", "P", "In", "In", "In", "P", "P", "P", "Al", "P", "Al", "P", "Al", "P", "In", "In", "In", "P", "P", "P", "Al", "P", "Al", "P", "Al", "P", "In", "In", "In", "P", "P", "P", "Al", "P", "Al", "P", "Al", "P", "P", "P", "P", "In", "In", "In", "Al", "Al", "Al", "P", "P", "P", "P", "In", "In", "P", "In", "Ti", "Al", "P", "P", "P", "P", "P", "Ti", "Ti", "Ti", "Ti", "Ti", "Ti", "Ti", "Ti", "Si", "Si", "Si", "Si", "Si", "Si", "Si", "Si", "Ti", "Ti", "Ti", "Ti", "Ti", "Ti", "Ti", "Ti", "Si", "Si", "Si", "Si", "Si", "Si", "Si", "Si", "Ti", "Ti", "Ti", "Ti", "Ti", "Ti", "Ti", "Ti", "Si", "Si", "Si", "Si", "Si", "Si", "Si", "Si", "Ti", "Ti", "Ti", "Ti", "Ti", "Ti", "Ti", "Ti"], "cartesian_positions_angstrom": [[1.12, 3.809, -15.524], [-0.842, 0.983, -15.506], [-4.877, 3.808, -15.454], [-2.883, 6.667, -15.466], [-2.638, 4.398, -14.994], [-0.699, 7.213, -14.908], [-4.768, 10.098, -14.87], [-6.682, 7.28, -14.808], [-2.842, 8.732, -14.053], [1.218, 5.868, -14.027], [-4.747, 5.885, -14.026], [-0.752, 3.081, -13.984], [-3.576, 2.973, -13.251], [-7.881, 5.942, -13.12], [-1.803, 5.773, -13.043], [-5.848, 8.731, -12.852], [-1.757, 1.576, -12.273], [0.228, 4.498, -12.19], [-3.865, 4.886, -11.927], [-3.851, 9.664, -11.711], [-1.664, 8.425, -11.527], [-6.091, 7.205, -10.391], [2.067, 6.857, -10.1], [0.075, 5.506, -10.018], [-3.866, 11.34, -9.981], [-4.16, 5.9, -9.896], [-1.936, 6.768, -9.729], [-6.018, 8.45, -8.143], [-2.014, 2.843, -8.1], [-1.979, 8.586, -7.934], [-4.018, 4.431, -8.018], [-4.015, 10.063, -7.99], [0.038, 4.323, -7.979], [-4.012, 5.692, -6.018], [-2.006, 6.986, -6.018], [-8.024, 5.692, -6.018], [-6.018, 6.986, -6.018], [0.0, 5.692, -6.018], [2.006, 6.986, -6.018], [-2.006, 8.538, -4.012], [2.006, 2.846, -4.012], [-2.006, 2.846, -4.012], [-4.012, 4.398, -4.012], [-4.012, 10.09, -4.012], [0.0, 4.398, -4.012], [-4.012, 5.692, -2.006], [-2.006, 6.986, -2.006], [-8.024, 5.692, -2.006], [-6.018, 6.986, -2.006], [0.0, 5.692, -2.006], [2.006, 6.986, -2.006], [-2.006, 8.538, 0.0], [2.006, 2.846, 0.0], [-2.006, 2.846, 0.0], [-4.012, 4.398, 0.0], [-4.012, 10.09, 0.0], [0.0, 4.398, 0.0], [-4.012, 5.692, 2.006], [-2.006, 6.986, 2.006], [-8.024, 5.692, 2.006], [-6.018, 6.986, 2.006], [0.0, 5.692, 2.006], [2.006, 6.986, 2.006], [-2.006, 8.538, 4.012], [2.006, 2.846, 4.012], [-2.006, 2.846, 4.012], [-4.012, 4.398, 4.012], [-4.012, 10.09, 4.012], [0.0, 4.398, 4.012], [-4.012, 5.692, 6.018], [-2.006, 6.986, 6.018], [-8.024, 5.692, 6.018], [-6.018, 6.986, 6.018], [0.0, 5.692, 6.018], [2.006, 6.986, 6.018], [-4.032, 10.034, 7.91], [-4.003, 4.385, 7.949], [-0.014, 4.348, 8.039], [-6.016, 8.477, 8.078], [-1.99, 8.513, 8.111], [-2.051, 2.787, 8.097], [-4.122, 11.406, 9.811], [-3.838, 5.627, 9.948], [-0.003, 5.653, 10.029], [-5.995, 6.742, 10.0], [-1.938, 7.082, 10.244], [1.927, 7.05, 10.267], [-4.26, 9.887, 11.475], [-2.709, 3.788, 11.609], [1.766, 2.674, 11.868], [-0.128, 4.362, 12.104], [-2.303, 8.642, 12.528], [0.43, 6.782, 12.894], [2.851, 5.372, 13.245], [-3.536, 5.782, 13.524], [-3.195, 3.055, 14.231], [-1.395, 6.072, 14.254], [-7.222, 6.126, 14.312], [-5.401, 8.816, 14.341], [0.647, 4.668, 14.904], [-5.284, 4.681, 15.027], [-1.291, 1.707, 15.067], [-3.394, 7.527, 15.153], [-2.379, 4.628, 15.963], [-0.362, 7.458, 15.991], [-4.34, 10.349, 16.04], [-6.364, 7.484, 16.142], [-0.259, 3.174, 16.823], [-2.223, 8.872, 16.876], [1.734, 5.958, 16.861], [-4.277, 6.013, 16.943], [-0.444, 5.405, 17.499], [-2.422, 2.538, 17.483], [-6.438, 5.397, 17.569], [-4.415, 8.279, 17.571], [-4.334, 3.914, 18.408], [-0.354, 1.088, 18.408], [-2.338, 6.789, 18.409], [1.646, 3.932, 18.418], [-5.362, 6.781, 19.405], [-1.361, 3.933, 19.364], [-3.342, 9.626, 19.421], [0.652, 6.779, 19.37], [-3.434, 5.413, 20.27], [0.552, 2.577, 20.272], [-1.425, 8.256, 20.277], [2.567, 5.421, 20.27], [-7.281, 6.008, 20.876], [-3.25, 3.146, 20.871], [-5.277, 8.854, 20.874], [-1.246, 5.991, 20.871], [-5.351, 4.639, 21.751], [-1.341, 1.786, 21.781], [-3.347, 7.486, 21.756], [0.666, 4.635, 21.781], [-6.36, 7.489, 22.734], [-2.338, 4.63, 22.74], [-4.355, 10.331, 22.737], [-0.33, 7.478, 22.746], [-4.261, 5.999, 23.615], [-0.255, 3.154, 23.654], [-2.252, 8.847, 23.616], [1.754, 6.003, 23.648], [-6.457, 5.424, 24.203], [-2.442, 2.576, 24.253], [-4.45, 8.263, 24.213], [-0.438, 5.414, 24.25], [-4.361, 3.941, 25.126], [-0.353, 1.085, 25.137], [-2.354, 6.786, 25.107], [1.658, 3.941, 25.131], [-5.368, 6.766, 26.061], [-1.349, 3.94, 26.157], [-3.338, 9.636, 26.038], [0.662, 6.77, 26.122]]}}], "notes_on_the_results": {"why_null": "Values of interface_energy_J_per_m2 and interface_energy_with_no_reservoir_J_per_m2 that aren't known to be sound are left out.", "notes": ["in cell 1 the two interfaces together are rich in the semiconductor's anions, as the search could choose among a face's endings and add atoms; a real contact with fewer to draw on could have another barrier", "the search could add or remove atoms at the chemical potentials given, as if from a reservoir"]}, "run_times": ["structure search with the learned potential PET-MAD, 3 runs (135 to 183 atoms): 1,006 to 1,115 s each on 16 vCPUs (AMD EPYC).", "r²SCAN relaxation in our DFT code (155 atoms): 125 s on 16 vCPUs (AMD EPYC).", "r²SCAN single point in our DFT code (155 atoms): 988 s on 16 vCPUs (AMD EPYC)."]}